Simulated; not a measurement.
{"molecule": "Pd(allyl)(OH)", "what": "The cross section and rate for the ionisation of (allyl)(hydroxo)palladium by electrons, with its polarisability, in the gas", "formula": "C3H6OPd", "ligands": {"allyl": "allyl", "OH": "hydroxo"}, "about": "Each species is calculated as one molecule in vacuum, in its lowest form found. Molecules are chosen to fill series, and some have never been made.", "series": ["The ions of Pd(OH)X, in the gas", "The ions of Pd(allyl)X, in the gas", "The ions of Pd(allyl)₂₋ₙ(OH)ₙ, in the gas"], "method": {"structure": "The lowest form found of the neutral, a singlet, from starts that the learned potential OrbMol-v2 proposed. It was relaxed in ωB97X-D3(BJ), in PySCF.", "cross_section": "The binary-encounter-Bethe (BEB) model of Kim and Rudd (Phys. Rev. A 50, 3954), a formula with no fitted constant, on the binding and kinetic energies of Hartree–Fock orbitals from PySCF 2.15.1. Those are in def2-TZVP. The level with the largest share (59%) of the orbital that ωB97X-D3(BJ)'s ion lacks is moved to ωB97M-V's vertical ionisation energy, as is any that lies above that, and the others keep Hartree–Fock's energies, which are often too deep. The rates depend strongly on those levels, so they're rougher than the peak. It's the total over all the ions that a collision gives, but leaves out excitation followed by autoionisation. Orbitals of like energies are listed together. Atoms beyond Ne have that basis uncontracted, and SBKJC core potentials, after Huo and Kim (Chem. Phys. Lett. 319, 576). Ionisation from those cores is left out.", "on_G₀W₀'s_levels": "The same sum, on ωB97X-D3(BJ)'s orbitals in that basis, with their binding energies from PySCF's G₀W₀ (density-fitted, by analytic continuation), and with no level moved. Each estimates a band of the photoelectron spectrum, without spin–orbit coupling, though beyond about 20 eV a real band often breaks up into satellites. Levels that DFT puts deeper than 40 eV only keep DFT's energies, and are marked so. A level's make-up is Löwdin's, in the free atoms' orbitals.", "dipole_and_polarisability": "ωB97M-V without its VV10 term, in PySCF, with all electrons in x2c-TZVPPall and diffuse functions. The polarisability is the electronic part alone, from the dipole in small static fields."}, "checks_against_measurements": ["On 1 measured peak cross section of a transition metal's compound, BEB on Hartree–Fock's levels is off by 0.30 Å² (2.0%), but that is too few to judge. BEB on G₀W₀'s levels is off by 9.7%.", "The rates, and the cross sections away from the peak, aren't checked.", "On 23 measured first photoelectron bands of transition metals' compounds (mostly closed shells), G₀W₀ is off by a mean of 0.25 eV (2.6%) and at most 0.7 eV, which passes the limit of 5% that was set beforehand. Their deeper levels aren't checked.", "On 16 measured polarisabilities (of hydrides, halides, three metallocenes and OsO4), ωB97M-V is off by a mean of 0.31 Å³ (3.6%), which passes the limit of 6% that was set beforehand, as do its trends. It had no case like this one, so this counts as unchecked."], "vertical_ionisation_energy_eV": {"ωB97M-V": 8.43, "PBE0-D3(BJ)": 8.35, "r²SCAN-D4": 8.3, "B2GP-PLYP-D3(BJ)": 8.72, "CCSD(T)": 8.69}, "Hartree–Fock_orbitals_[binding_eV,kinetic_eV,electrons]": [[9.7, 57.4, 2, "moved to the ionisation energy"], [10.2, 59.0, 2], [11.5, 64.6, 2], [12.1, 63.7, 2], [12.5, 76.9, 2], [12.7, 64.4, 2], [13.2, 68.7, 2], [13.7, 56.6, 2], [15.4, 34.3, 2], [15.7, 43.7, 2], [16.4, 45.0, 2], [17.2, 32.8, 2], [19.1, 30.9, 2], [21.9, 33.4, 2], [25.9, 38.7, 2], [30.6, 40.6, 2], [32.9, 72.6, 2], [69.6, 70.5, 6], [109.0, 44.8, 2], [306.8, 435.9, 6], [556.9, 794.5, 2]], "BEB_cross_section_Å²": {"10 eV": 0.212, "12 eV": 0.662, "15 eV": 1.95, "20 eV": 4.67, "30 eV": 8.92, "50 eV": 12.8, "70 eV": 13.9, "100 eV": 13.9, "200 eV": 11.6, "500 eV": 7.1, "1000 eV": 4.38}, "its_peak": {"eV": 84, "Å²": 14.1}, "BEB_rate_coefficient_for_Maxwellian_electrons_m³_per_s": {"kT = 2 eV": {"value": 3.9e-16, "with_the_methods'_highest_and_lowest_ionisation_energies": [3.5e-16, 4.1e-16]}, "kT = 3 eV": {"value": 2.8e-15, "with_the_methods'_highest_and_lowest_ionisation_energies": [2.7e-15, 2.9e-15]}, "kT = 5 eV": {"value": 1.8e-14, "with_the_methods'_highest_and_lowest_ionisation_energies": [1.7e-14, 1.8e-14]}, "kT = 10 eV": {"value": 9.1e-14, "with_the_methods'_highest_and_lowest_ionisation_energies": [9e-14, 9.2e-14]}}, "on_G₀W₀'s_levels": {"G₀W₀_levels_[binding_eV,kinetic_eV,electrons,make-up]": [[8.6, 64.4, 2, "46% O 2p, 37% Pd 4d"], [9.1, 57.4, 2, "64% O 2p, 20% C 2p"], [9.6, 77.4, 2, "69% Pd 4d"], [10.0, 81.3, 2, "91% Pd 4d"], [10.3, 73.3, 2, "75% Pd 4d"], [11.1, 64.0, 2, "56% Pd 4d, 26% O 2p"], [11.7, 57.8, 2, "46% Pd 4d, 33% C 2p"], [12.5, 39.4, 2, "60% C 2p"], [14.3, 36.3, 2, "59% C 2p, 29% H 1s"], [14.4, 43.5, 2, "33% C 2p, 28% O 2p"], [15.0, 44.0, 2, "32% C 2p, 30% O 2p"], [15.8, 32.7, 2, "68% C 2p, 23% H 1s"], [17.4, 30.2, 2, "59% C 2p, 26% H 1s"], [19.7, 33.9, 2, "35% C 2p, 31% H 1s"], [22.7, 39.8, 2, "49% C 2s, 23% H 1s"], [26.3, 41.7, 2, "64% C 2s"], [28.1, 73.1, 2, "75% O 2s"], [60.8, 70.9, 6, "99% Pd 4p", "DFT's"], [96.2, 45.5, 2, "98% Pd 4s", "DFT's"], [280.8, 435.5, 6, "99% C 1s", "DFT's"], [521.2, 793.9, 2, "100% O 1s", "DFT's"]], "BEB_cross_section_Å²": {"10 eV": 0.296, "12 eV": 1.27, "15 eV": 3.17, "20 eV": 6.61, "30 eV": 11.5, "50 eV": 15.7, "70 eV": 16.7, "100 eV": 16.5, "200 eV": 13.5, "500 eV": 8.18, "1000 eV": 5.02}, "its_peak": {"eV": 79, "Å²": 16.8}, "BEB_rate_coefficient_for_Maxwellian_electrons_m³_per_s": {"kT = 2 eV": 6.3e-16, "kT = 3 eV": 4.4e-15, "kT = 5 eV": 2.5e-14, "kT = 10 eV": 1.2e-13}, "agreement": "Its first level, at 8.56 eV, is 2% above ωB97M-V's vertical ionisation energy. Its peak is 19% above that on Hartree–Fock's levels, and its rate at kT = 3 eV is 55% above theirs."}, "in_ωB97M-V": {"dipole_moment_D": 4.33, "mean_polarisability_Å³": 11.1}, "atoms_in_ωB97X-D3(BJ)_Å": "Pd 0.000 0.000 0.000; C 0.656 1.841 0.623; C 0.650 1.813 -0.801; C 1.398 0.798 -1.404; H -0.075 2.450 1.143; H 1.581 1.660 1.164; H -0.114 2.344 -1.359; H 2.341 0.475 -0.974; H 1.256 0.581 -2.457; O -1.039 -1.188 1.124; H -0.599 -1.520 1.910", "run_times": ["ωB97X-D3(BJ) relaxations of a neutral species, with its vibrations, and its single points in four functionals and with spin–orbit coupling, and its ions at that structure, its Hartree–Fock orbitals and its dipole in small fields, in PySCF (11 atoms): 644 s on 8 vCPUs (AMD EPYC).", "ωB97X-D3(BJ) single points of a neutral and its cation, with the neutral's Hartree–Fock orbitals and G0W0 levels, in PySCF (11 atoms): 40 s on 4 vCPUs (Intel Xeon)."]}